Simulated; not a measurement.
{"property": "binding energies and charge levels of a defect pair", "host": "wurtzite AlN", "formula": "AlN", "space_group": "P6_3mc", "defect": "S on a site of N next to Y on a site of Al", "symbol": "S_N–Y_Al", "method": "The defects' values and the gaps are calculated by DFT, and not measured. The main ones are the hybrid HSE06's, with PBE0's and r²SCAN's beside them where those were obtained. The program is the DFT code, a plane-wave PAW code, at 420 eV, with one mean-value k-point in each supercell. In every functional the cell is held at r²SCAN's lattice, and the host's sites and the distances between them are r²SCAN's. At each charge r²SCAN relaxed many starts in the small cell (sites, bonds made or broken, spins and random moves), and the best of those in the main cell. HSE06 then relaxed the best few at the charges that might be stable, with further starts where a carrier might settle on one atom. PBE0, whose gap is wider, relaxed HSE06's lowest states again. Charged cells have Kumagai and Oba's correction (Phys. Rev. B 89, 195205), by our own code, with the static permittivity. Band edges are the perfect crystal's in the same functional, a hybrid's from a coarse mesh plus r²SCAN's change to a fine one, and they aren't shifted to the measured gap. As a check of the size, r²SCAN's lowest structures were relaxed again in the large cell. There is no spin–orbit coupling, dispersion term or vibrational energy. Each run's spin is collinear and fixed. Open shells with no net spin were tried only on dangling bonds in a covalent crystal, or where some moments had turned over by themselves. Holes on separate anions were mostly tried only with parallel spins, so their net spin is undecided.", "known_error": "Against 60 measured levels of pairs, most of them in Si and none a deep one in an oxide, this method's HSE06 missed by 0.09 eV on average and by at most 0.42, so close levels or spins may be in the wrong order, and 14 of the 60 came out metastable or at or beyond a band's edge. Against 18 measured binding energies HSE06 missed by 0.21 eV on average and by at most 0.74, nearly always binding too strongly. Other functionals' values weren't checked against measurements. Levels in wide-gap oxides and nitrides are probably less sure, since they move with the share of exact exchange. The large cell moved about 95% of r²SCAN's levels and bindings by 0.09 eV or less, though it tends to move a layered host's further. Searching 61 defects again, with three times the random moves, found a lower state in HSE06 for 5 of them, by 0.2 to 0.5 eV, and at 7 of 183 stable charges.", "definitions": "The two parts are nearest neighbours of their kinds of site, and an interstitial lies beside its partner or on an atom beside it. A binding energy is the separate parts' energy less the pair's, so it's positive where they attract. At a fixed charge the parts share it in the cheapest way that their counted states allow, which may leave a hole (h⁺) or an electron (e⁻) to the crystal. At a given Fermi level each has its own stable charge, and electrons come and go at that level. A neutral defect is the lowest of its neutral state and its charged ones with their carriers given to the crystal, at the band's edge or self-trapped. Each charge has the lowest sites, shape and spin that were found for it, so a level may join states on unlike sites. Levels are thermodynamic. Stable charges, structures and unlabelled values are HSE06's. A level at or just beyond an edge is of a localised state, and may lie inside the real gap, above all where HSE06's is too narrow. Another functional's values are for the same charges, from its own valence band, and may lie outside its own gap. They're left out where no such state was obtained in it, or its lowest isn't counted. A state isn't counted if a carrier has over 30% of its weight spread on the far half of the atoms, so shallow, hydrogen-like levels are missing, and such a donor or acceptor shows as charged across the gap. Nor is one in which the host breaks down at an extreme charge, by joining its anions with more holes than the parts bring or by further atoms leaving their sites, though most that have a milder charge's shape do count, as do most pairs with v_O at +2. Such states weren't searched in full. A state's energy is its cell's less the perfect cell's, with its electrons exchanged at the valence band's top and no reservoir for its atoms. Its nearest atoms are in Å from its middle. An atom's moment is the spin in its share of the cell, which can be a neighbour's dangling bond's. A small v is a vacancy.", "notes_with_values_in_HSE06_unless_they_name_another_method": [], "band_gap_eV": {"HSE06": 5.6, "PBE0": 6.32, "r2SCAN": 4.88}, "binding_energies": {"at_fixed_charge": [{"reaction": "S_N(+1) + Y_Al(0) → S_N–Y_Al(+1)", "binding_eV": {"HSE06": -0.31, "PBE0": -0.31, "r2SCAN": -0.33, "r2SCAN_in_the_large_cell": -0.3}}, {"reaction": "S_N(0) + Y_Al(0) → S_N–Y_Al(0)", "binding_eV": {"HSE06": -0.08, "PBE0": -0.08, "r2SCAN": -0.15, "r2SCAN_in_the_large_cell": -0.09}}], "by_fermi_level_in_HSE06": [{"fermi_level": "the valence band's top", "reaction": "S_N(+1) + Y_Al(+1) + e⁻ → S_N–Y_Al(+1)", "binding_eV": {"HSE06": -0.43}}, {"fermi_level": "mid-gap", "reaction": "S_N(+1) + Y_Al(0) → S_N–Y_Al(+1)", "binding_eV": {"HSE06": -0.31}}, {"fermi_level": "the conduction band's bottom", "reaction": "S_N(0) + Y_Al(0) → S_N–Y_Al(0)", "binding_eV": {"HSE06": -0.08}}], "between_neutral_defects_in_HSE06": {"binding_eV": {"HSE06": -0.08}, "with_their_carriers_in_the_crystal": []}, "further_apart_in_r2SCAN": {"charge": 1, "about": "Some pairings beyond nearest neighbours, on the nearest pair's kinds of site, each relaxed once at its spin, with no search. A negative energy means that it's bound more strongly.", "pairings": [{"sites_apart_Å": 3.08, "energy_above_the_nearest_pair_eV": {"r2SCAN": -0.79}}, {"sites_apart_Å": 3.64, "energy_above_the_nearest_pair_eV": {"r2SCAN": -0.5}}, {"sites_apart_Å": 3.64, "energy_above_the_nearest_pair_eV": {"r2SCAN": -0.42}}, {"sites_apart_Å": 4.37, "energy_above_the_nearest_pair_eV": {"r2SCAN": -0.21}}, {"sites_apart_Å": 4.37, "energy_above_the_nearest_pair_eV": {"r2SCAN": -0.2}}]}}, "stable_charges_in_HSE06": [1, 0], "charge_transition_levels": [{"transition": "(+1/0)", "above_valence_band_eV": {"HSE06": 5.06, "PBE0": 5.45, "r2SCAN": 4.47, "r2SCAN_in_the_large_cell": 4.46}, "below_conduction_band_in_HSE06_eV": 0.54}], "levels_at_or_just_beyond_an_edge_in_HSE06": [{"transition": "(0/-1)", "above_valence_band_eV": {"HSE06": 5.61, "PBE0": 5.99, "r2SCAN": 4.95, "r2SCAN_in_the_large_cell": 4.97}, "below_conduction_band_in_HSE06_eV": -0.01, "below_conduction_band_in_PBE0_eV": 0.33}], "parts_alone": {"S_N": {"stable_charges_in_HSE06": [1, 0], "charge_transition_levels": [{"transition": "(+1/0)", "above_valence_band_eV": {"HSE06": 5.29, "PBE0": 5.67, "r2SCAN": 4.65, "r2SCAN_in_the_large_cell": 4.67}, "below_conduction_band_in_HSE06_eV": 0.3}], "levels_at_or_just_beyond_an_edge_in_HSE06": [{"transition": "(0/-1)", "above_valence_band_eV": {"HSE06": 5.71, "PBE0": 6.09, "r2SCAN": 5.27, "r2SCAN_in_the_large_cell": 5.22}, "below_conduction_band_in_HSE06_eV": -0.11, "below_conduction_band_in_PBE0_eV": 0.24}]}, "Y_Al": {"stable_charges_in_HSE06": [1, 0], "charge_transition_levels": [{"transition": "(+1/0)", "above_valence_band_eV": {"HSE06": 0.12, "PBE0": 0.48, "r2SCAN": -0.23, "r2SCAN_in_the_large_cell": -0.25}, "below_conduction_band_in_HSE06_eV": 5.48}], "levels_at_or_just_beyond_an_edge_in_HSE06": [{"transition": "(0/-1)", "above_valence_band_eV": {"HSE06": 5.86, "PBE0": 6.24, "r2SCAN": 5.24, "r2SCAN_in_the_large_cell": 5.26}, "below_conduction_band_in_HSE06_eV": -0.26, "below_conduction_band_in_PBE0_eV": 0.08}]}}, "states": [{"method": "HSE06", "charge": 3, "stable_for_fermi_levels_eV": null, "net_spin_μB": 2, "structure": "One S lies on a 4-fold site of N, with 3 Al at 2.22 to 2.29 Å and 1 Y at 2.54 Å. One Y lies 0.79 Å from a 4-fold site of Al, with 6 N at 2.08 to 2.93 Å and 1 S at 2.54 Å. Those two atoms are 2.54 Å apart. Its largest moments, in μB, are 0.68 on N, 0.64 on N and 0.10 on Y.", "energy_eV": {"HSE06": -3829.703}, "of_which_Kumagai_Oba_correction_eV": 2.307}, {"method": "HSE06", "charge": 2, "stable_for_fermi_levels_eV": null, "net_spin_μB": 1, "structure": "One S lies on a 4-fold site of N, with 3 Al at 2.20 to 2.21 Å and 1 Y at 2.50 Å. One Y lies 0.54 Å from a 4-fold site of Al, with 4 N at 2.12 to 2.43 Å and 1 S at 2.50 Å. Those two atoms are 2.50 Å apart. Its largest moments, in μB, are 0.67 on N.", "energy_eV": {"HSE06": -3830.614}, "of_which_Kumagai_Oba_correction_eV": 1.187}, {"method": "HSE06", "charge": 1, "stable_for_fermi_levels_eV": [0.0, 5.06], "net_spin_μB": 0, "structure": "One S lies on a 4-fold site of N, with 3 Al at 2.20 Å and 1 Y at 2.49 Å. One Y lies 0.48 Å from a 4-fold site of Al, with 4 N at 2.13 to 2.47 Å and 1 S at 2.49 Å. Those two atoms are 2.49 Å apart.", "energy_eV": {"HSE06": -3830.753}, "of_which_Kumagai_Oba_correction_eV": 0.383, "nearest_atoms": ["S 0.00 0.00 1.25", "Y 0.00 0.00 -1.25", "N -1.83 1.07 -1.48", "N 1.83 1.07 -1.48", "N 0.00 -2.13 -1.48", "Al 1.83 1.07 1.84", "Al -1.83 1.07 1.84", "Al 0.00 -2.12 1.84", "N 0.00 0.00 -3.72"], "next_state_found": {"method": "HSE06", "higher_by_eV": {"HSE06": 0.22}, "net_spin_μB": 0, "structure": "One Y lies 0.52 Å from a 4-fold site of Al, with 4 N at 2.12 to 3.13 Å and 1 S at 2.49 Å. One S lies on a 4-fold site of N, with 3 Al at 2.19 to 2.25 Å and 1 Y at 2.49 Å. Those two atoms are 2.49 Å apart."}}, {"method": "HSE06", "charge": 0, "stable_for_fermi_levels_eV": [5.06, 5.6], "net_spin_μB": 1, "structure": "One Y lies 0.51 Å from a 4-fold site of Al, with 4 N at 2.15 to 2.51 Å and 1 S at 2.49 Å. One S lies on a 4-fold site of N, with 3 Al at 2.17 to 2.18 Å and 1 Y at 2.49 Å. Those two atoms are 2.49 Å apart. Its largest moments, in μB, are 0.36 on Y and 0.10 on S.", "energy_eV": {"HSE06": -3825.695}, "of_which_Kumagai_Oba_correction_eV": 0, "nearest_atoms": ["Y 0.05 0.03 -1.24", "S -0.05 -0.03 1.24", "N -0.07 2.16 -1.51", "N 1.83 -1.15 -1.51", "Al -1.85 -1.08 1.86", "Al 1.77 -1.07 1.85", "Al -0.04 2.06 1.85", "N -1.86 -1.09 -1.45", "N -0.03 -0.03 -3.75"], "next_state_found": {"method": "HSE06", "higher_by_eV": {"HSE06": 0.18}, "net_spin_μB": 1, "structure": "One Y lies 0.42 Å from a 4-fold site of Al, with 4 N at 2.13 to 2.53 Å and 1 S at 2.49 Å. One S lies on a 4-fold site of N, with 3 Al at 2.20 to 2.29 Å and 1 Y at 2.49 Å. Those two atoms are 2.49 Å apart. Its largest moments, in μB, are 0.29 on Al."}}, {"method": "HSE06", "charge": -1, "stable_for_fermi_levels_eV": null, "net_spin_μB": 2, "structure": "One Y lies 0.46 Å from a 4-fold site of Al, with 4 N at 2.15 to 2.55 Å and 1 S at 2.50 Å. One S lies on a 4-fold site of N, with 3 Al at 2.19 to 2.25 Å and 1 Y at 2.50 Å. Those two atoms are 2.50 Å apart. Its largest moments, in μB, are 0.34 on Y and 0.31 on Al.", "energy_eV": {"HSE06": -3820.086}, "of_which_Kumagai_Oba_correction_eV": -0.028}, {"method": "HSE06", "charge": -2, "stable_for_fermi_levels_eV": null, "net_spin_μB": 3, "structure": "One Y lies 0.47 Å from a 4-fold site of Al, with 4 N at 2.21 to 2.57 Å, 1 S at 2.50 Å and 2 Al at 2.85 to 2.86 Å. One S lies on a 4-fold site of N, with 3 Al at 2.17 to 2.22 Å and 1 Y at 2.50 Å. Those two atoms are 2.50 Å apart. Its largest moments, in μB, are 0.61 on Y, 0.32 on Al and 0.19 on S.", "energy_eV": {"HSE06": -3814.005}, "of_which_Kumagai_Oba_correction_eV": 0.332}], "search": {"charges_tried": [-3, -2, -1, 0, 1, 2, 3], "r2SCAN_relaxations_in_the_small_cell": 359, "r2SCAN_relaxations_in_the_main_cell": 51, "HSE06_relaxations": 23}, "host_crystal": {"lattice": "relaxed in r²SCAN", "primitive_cell_Å": ["3.1066 0.0000 0.0000", "-1.5533 2.6904 0.0000", "0.0000 0.0000 4.9785"], "atoms_Å": ["Al 0.0000 1.7936 0.0010", "Al 1.5533 0.8968 2.4902", "N 0.0000 1.7936 1.9008", "N 1.5533 0.8968 4.3900"], "static_permittivity_in_r2SCAN_xx_yy_zz": [7.7, 7.7, 9.1], "supercells": {"small": {"atoms": 72, "nearest_image_Å": 9.6}, "main": {"atoms": 160, "nearest_image_Å": 12.4, "matrix": [[-4, 0, 0], [1, -2, 2], [2, 5, 0]], "k_point": [0.188, 0.145, 0.25]}, "large": {"atoms": 320, "nearest_image_Å": 15.9}}}, "run_times": ["search of many r²SCAN relaxations, four at a time, in the small cell, 10 runs (72 atoms): 343 to 1,019 s each on 16 vCPUs (AMD EPYC).", "r²SCAN relaxation, in the main cell, 58 runs: 26 to 194 s each on 8 vCPUs (AMD EPYC, Intel Xeon).", "HSE06 band edges, in the primitive cell (4 atoms): 8 s on 32 vCPUs (AMD EPYC).", "r²SCAN band edges, in the primitive cell, 2 runs (4 atoms): 6 to 10 s each on 32 vCPUs (AMD EPYC).", "HSE06 relaxation, in the main cell, 24 runs: 5 to 15 s each on one H100.", "r²SCAN relaxation, in the large cell: 29 s on 32 vCPUs (AMD EPYC).", "r²SCAN relaxation, in the large cell, 4 runs: 5 to 9 s each on one H100.", "PBE0 relaxation, in the main cell, 5 runs: 4 to 8 s each on one H100.", "PBE0 band edges, in the primitive cell (4 atoms): 9 s on 32 vCPUs (AMD EPYC)."]}